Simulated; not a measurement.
{"formula": "Ca3Ir4In7", "space_group": "C2/m", "property": "electric field gradients and quadrupole couplings", "method": {"name": "r²SCAN", "program": "dft", "known_error": "These runs use's own PAW data, which differ from the ground state's."}, "notes": ["The gradients are for atoms at rest. Vzz is the tensor's principal value of largest size. A coupling is the size of eQVzz/h, for the isotope's tabulated quadrupole moment Q (Stone, IAEA, INDC(NDS)-0833, 2021). A site's number counts its element's sites in the structure's order.", "Spin–orbit coupling is left out, which can move the gradients at and beside Ir and In. In our tests it moved some heavy elements' by next to nothing, and Bi's in Bi₂Se₃ by over half."], "caution": "Some of these results are doubtful; see the notes after them.", "structure": {"cell": {"a": 16.545, "b": 4.446, "c": 9.987, "beta": 122.75}, "sites": [["Ca", "2a", 0, 0, 0], ["Ca", "4i", 0.3056, 0, 0.2928], ["Ir", "4i", 0.1133, 0, 0.8233], ["Ir", "4i", 0.3345, 0, 0.7206], ["In", "2c", 0, 0, 0.5], ["In", "4i", 0.1656, 0, 0.4287], ["In", "4i", 0.3131, 0, 0.9691], ["In", "4i", 0.497, 0, 0.7249]], "relaxed_in": "r²SCAN", "starting_structure": "a calculated one from the Alexandria database"}, "values": {"sites": {"Ca1": {"Vzz_1e21_V_per_m2": 1.4, "asymmetry": 0.94, "isotope": "43Ca", "quadrupole_coupling_size_MHz": 1.38, "highest_NQR_line_MHz": 0.268}, "Ca2": {"Vzz_1e21_V_per_m2": 3.64, "asymmetry": 0.31, "isotope": "43Ca", "quadrupole_coupling_size_MHz": 3.6, "highest_NQR_line_MHz": 0.763}, "Ir1": {"Vzz_1e21_V_per_m2": 14.3, "asymmetry": 0.6, "Vzz_axis": "at 79° to its shortest bond (to In)", "isotope": "191Ir", "quadrupole_coupling_size_MHz": 283, "highest_NQR_line_MHz": 150}, "Ir2": {"Vzz_1e21_V_per_m2": -10.4, "asymmetry": 0.03, "Vzz_axis": "at 25° to its shortest bond (to In)", "isotope": "191Ir", "quadrupole_coupling_size_MHz": 206, "highest_NQR_line_MHz": 103}, "In1": {"Vzz_1e21_V_per_m2": -23.7, "asymmetry": 0.21, "isotope": "115In", "quadrupole_coupling_size_MHz": 442, "highest_NQR_line_MHz": 73.4}, "In2": {"Vzz_1e21_V_per_m2": 16.8, "asymmetry": 0.03, "isotope": "115In", "quadrupole_coupling_size_MHz": 313, "highest_NQR_line_MHz": 52.2}, "In3": {"Vzz_1e21_V_per_m2": -7.78, "asymmetry": 0.49, "isotope": "115In", "quadrupole_coupling_size_MHz": 145, "highest_NQR_line_MHz": 23.7}, "In4": {"Vzz_1e21_V_per_m2": 17.7, "asymmetry": 0.64, "isotope": "115In", "quadrupole_coupling_size_MHz": 331, "highest_NQR_line_MHz": 53.3}}}, "ground_state": {"method": "r²SCAN", "program": "dft", "energy_above_hull_meV_per_atom": 77, "magnetic_order": "none"}, "notes_on_the_results": {"notes": ["By Löwdin's projections in the DFT code, Ir1's d orbitals hold 8.30 electrons, and dxy + dx²−y² − (dxz + dyz)/2 − dz² is −0.16, with z along the axis of Vzz; Ir2's d orbitals hold 8.30 electrons, and dxy + dx²−y² − (dxz + dyz)/2 − dz² is +0.06, with z along the axis of Vzz. These counts move charge from anions to cations, so they compare only between sites with like neighbours, and to about 0.03 electron. A positive imbalance makes Vzz more positive, but uneven p orbitals, which aren't counted, often outweigh it.", "The gradient at Ir1 and Ir2 is less sure than the known error says.", "At Ca1, Ca2, In1, In2, In3 and In4, a coarser mesh of k-points may change the gradient by up to a quarter, or by 0.04 × 10²¹ V/m² where it is small.", "Where the asymmetry is near 1, Vzz's sign and axis say little."]}, "run_times": {"this_property": ["r²SCAN single point with electric field gradients (14 atoms, 675 k-points): 47 s on 16 vCPUs (Intel Xeon).", "r²SCAN single point with electric field gradients on a coarser k-mesh as a check (14 atoms, 288 k-points): 44 s on 4 vCPUs (Intel Xeon).", "r²SCAN single point (14 atoms, 288 k-points): 28 s on 16 vCPUs (Intel Xeon).", "Together these used 23 vCPU-minutes."]}}